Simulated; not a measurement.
{"property": "hyperfine couplings of a paramagnetic defect, as ESR and ENDOR would see them", "host": "SiGe, ordered as zinc blende (the real alloy is random)", "formula": "SiGe", "defect": "a vacancy of Si", "symbol": "v_Si", "charge": -1, "spin_S": "3/2", "method": "Every coupling is calculated by DFT, and not measured, in the plane-wave PAW program VASP 6.6.1 (a patched build), with the tensors as in Szász, Hornos, Marsman and Gali (Phys. Rev. B 88, 075202). Each is under its method's name: the screened hybrid HSE06; DD-PBE0, an unscreened hybrid with a share of 1/ε∞ = 0.081 of exact exchange (with ε∞ from HSE06 in our DFT code); the meta-GGA r²SCAN; or the GGA PBEsol. With less exact exchange a trapped carrier tends to spread further. The cell has 216 sites, on r²SCAN's lattice from our DFT code, with the Γ point alone, a cutoff of 280 eV and the PAW files Ge_GW and Si_GW. The starting structure and the spin came from an earlier search over sites, shapes and spins, in r²SCAN and HSE06 in our DFT code. HSE06 relaxed it at that spin, aiming at forces under 0.05 eV/Å. Each method was then made self-consistent at that one structure and spin, from HSE06's orbitals. To show the one k-point's error, which is probably smaller in the hybrids, PBEsol was also run on a 2×2×2 Monkhorst–Pack mesh. It leaves out the frozen core's polarisation at Ge and Si. No quadrupole coupling is given for Ge, as the field gradient there depends too much on the PAW file or on spin–orbit coupling. No zero-field splitting is given, since this method can't give one for spins on heavier atoms or on separate anions. The calculation is scalar-relativistic, with no spin–orbit coupling, and so has no g shift and no orbital term. It has no vibrations either. Nuclear spins, moments and abundances are from EasySpin's table, after Stone (IAEA INDC(NDS)-0658 and 0650).", "lab_check": "For nuclei other than transition-metal guests' own, the method passed its check against 73 measured couplings of 45 centres: HSE06's median error in a coupling's size was 7%, with 65 within 30%. DD-PBE0's was 7%, r²SCAN's 10% and PBEsol's 19%. HSE06's median error in 16 measured quadrupole couplings' sizes was 8%, and 58 of 71 centres had the point group of their source's model. Signs weren't checked, and many of the measured values were read from abstracts or from others' tables. Another 8 measured centres have no finished calculation.", "known_error": "In tests in HSE06 on a few centres, the largest coupling of the atom with the most spin changed by up to 7% in a cell twice as large (5 centres, in SiC, AlN, Si₃N₄ and HfO₂), by up to 3% with a higher cutoff and finer grids (9 centres), and by under 1% when relaxed further (10). In the first two of those tests, weaker couplings changed by up to 11% and 6%. All of those were at the Γ point. For five more centres in smaller cells of InGaZnO₄, In₂O₃ and ZnO, three of them at a mean-value point, the higher cutoff and finer grids changed none by over 4%. In narrower gaps the spin reaches further, and the errors are larger: for Se⁺ in Si, in PBEsol, 512 sites on a mesh changed the nearest Si's coupling by about 20%, and a weaker one by over a factor of two. Each PAW file was tested on a few small radicals or free ions, against all-electron X2C in PySCF in the same functional, with the coupling's operator by our own code. Each isotope below has VASP's error in a for the worst test with s-like spin, and for the worst with pure p or d spin, whose a comes from polarisation alone, where there was such a test. Those errors are percentages of the all-electron HSE06 value, and a positive one lies on the side away from zero. With p or d spin, much of r²SCAN's and PBEsol's difference from HSE06 in a is this error in the core's treatment, so b and the atoms' spins compare the functionals more fairly. The field gradients weren't tested in that way. Quadrupole couplings of B, Zn, Ga, Ge and In may be somewhat off. Searching 61 defects again, with three times the random moves, found a lower state at 7 of their 183 stable charges (4%).", "definitions": "Couplings are for H = S·A·I, with the state's whole spin S, and include the sign of the isotope's magnetic moment. The isotropic part a is the contact term. The axial part b is half of the dipolar principal value of largest size, so an axial tensor has a + 2b along its axis and a − b across it. At g = 2, 28.0 MHz splits a line by 1 mT. Vzz is the electric field gradient's principal value of largest size, and η is |Vxx − Vyy|/|Vzz|. In the methods other than HSE06, b and Vzz are from the principal values whose axes lie nearest to HSE06's. An atom's spin is the net spin, in electrons, of all the space that is nearer to it than to any other atom, so a vacancy's is shared among its neighbours. The parts by angular momentum are those within its PAW sphere, which misses much of a diffuse orbital and can take in some of a neighbour's. Places are in Å from the defect's middle. They and the axes are in the Cartesian frame of the primitive cell below. A small v is a vacancy.", "notes": ["Another state, with Sz = 1/2, was relaxed too, and in HSE06 lies 0.10 eV above this one. That one has opposed spins, and so is a mixture of spin states, whose own energies usually lie further apart.", "In PBEsol on the mesh a level is partly filled, or a filled one lies above an empty one, so there the state isn't a gapped ground state at this spin."], "structure_in_HSE06": {"in_words": "A 4-fold site of Si is empty.", "atoms_as_element_x_y_z_spin": ["Ge -1.26 1.26 1.26 0.37", "Ge 1.27 1.26 -1.26 0.37", "Ge -1.26 -1.27 -1.26 0.37", "Ge 1.27 -1.27 1.27 0.37"]}, "spin_on_all_atoms_by_element": {"HSE06": {"Ge": 2.03, "Si": 0.97}, "DD-PBE0": {"Ge": 1.92, "Si": 1.08}, "r²SCAN": {"Ge": 1.98, "Si": 1.02}, "PBEsol": {"Ge": 1.82, "Si": 1.18}, "PBEsol on the mesh": {"Ge": 1.89, "Si": 1.11}}, "isotopes": {"⁷³Ge": {"I": "9/2", "γ/2π_MHz/T": -1.49, "Q_barn": -0.19, "natural_abundance_percent": 7.73, "tests_on_radicals": {"with s-like spin": {"all_electron_a_in_HSE06_MHz": -209, "VASP's_error_percent": {"HSE06": 1, "r²SCAN": -2, "PBEsol": 1}}, "with pure p spin": {"all_electron_a_in_HSE06_MHz": -60.2, "VASP's_error_percent": {"HSE06": -3, "r²SCAN": -14, "PBEsol": 0}}, "VASP's_error_in_b_in_HSE06_percent": 1}}, "²⁹Si": {"I": "1/2", "γ/2π_MHz/T": -8.465, "natural_abundance_percent": 4.6832, "tests_on_radicals": {"with s-like spin": {"all_electron_a_in_HSE06_MHz": -416, "VASP's_error_percent": {"HSE06": 1, "r²SCAN": -5, "PBEsol": 2}}, "with pure p spin": {"all_electron_a_in_HSE06_MHz": -145, "VASP's_error_percent": {"HSE06": 3, "r²SCAN": -15, "PBEsol": 8}}, "VASP's_error_in_b_in_HSE06_percent": -1}}}, "about_the_shells": "No symmetry was imposed on the runs. The approximate point group has those of the crystal's operations that keep the nearby atoms within 0.07 Å (0.2 Å in a flexible network, if its bonds match), and the main spins and their couplings within 15%, in HSE06 or on a mesh if one was run. Spins and tensors are averaged over it, since the supercell and its k-point often have less symmetry than the defect. Where they split like nuclei by more than that, the group found is too low. A shell is the nuclei of one element that lie about as far from the defect's middle and whose principal values match within about 5% of the largest, by symmetry or by chance. Its values are their mean, and its place, neighbours and axis are those of one of them. Only the defect's own atoms, those with the most spin and the most strongly coupled are given, and none that lies nearly as close to the defect's image in the next cell. The values are for one frozen structure, whose spin can be gathered on fewer atoms than ESR finds. A real centre that hops or tunnels between like distortions shows their average, and one on another of the host's sites may differ.", "approximate_point_group": "Td", "shells": [{"nucleus": "⁷³Ge", "count": 4, "role": "the one with the most spin in HSE06", "place_Å": "1.27 1.26 -1.26", "neighbours": "3 Si at 2.42 Å", "spin_on_each_atom": {"HSE06": 0.368, "DD-PBE0": 0.322, "r²SCAN": 0.341, "PBEsol": 0.272, "PBEsol on the mesh": 0.302}, "spin_in_its_sphere_in_HSE06": {"s": 0.063, "p": 0.152, "d": 0.002}, "isotropic_a_MHz": {"HSE06": -75.4, "DD-PBE0": -66.3, "r²SCAN": -70.5, "PBEsol": -58.7, "PBEsol on the mesh": -60.1}, "axial_b_MHz": {"HSE06": -5.33, "DD-PBE0": -4.54, "r²SCAN": -5.05, "PBEsol": -3.63, "PBEsol on the mesh": -4.14}, "principal_values_in_HSE06_MHz": [-86.0, -70.0, -70.0], "axis_of_b_in_HSE06": "0.58 0.58 -0.58"}, {"nucleus": "²⁹Si", "count": 12, "place_Å": "-2.73 0.02 2.73", "from_the_nearest_atom_with_the_most_spin_Å": 2.42, "neighbours": "4 Ge at 2.40 to 2.42 Å", "spin_on_each_atom": {"HSE06": 0.055, "DD-PBE0": 0.056, "r²SCAN": 0.054, "PBEsol": 0.054, "PBEsol on the mesh": 0.055}, "spin_in_its_sphere_in_HSE06": {"s": 0.003, "p": 0.015, "d": 0.003}, "isotropic_a_MHz": {"HSE06": -7.55, "DD-PBE0": -7.11, "r²SCAN": -8.83, "PBEsol": -6.59, "PBEsol on the mesh": -9.99}, "axial_b_MHz": {"HSE06": -1.92, "DD-PBE0": -1.87, "r²SCAN": -1.87, "PBEsol": -1.73, "PBEsol on the mesh": -1.63}, "principal_values_in_HSE06_MHz": [-11.4, -5.97, -5.29], "axis_of_b_in_HSE06": "0.62 0.49 -0.62"}, {"nucleus": "²⁹Si", "count": 12, "place_Å": "5.54 0.00 -5.54", "from_the_nearest_atom_with_the_most_spin_Å": 6.17, "neighbours": "4 Ge at 2.40 to 2.41 Å", "spin_on_each_atom": {"HSE06": 0.017, "DD-PBE0": 0.018, "r²SCAN": 0.018, "PBEsol": 0.018, "PBEsol on the mesh": 0.02}, "spin_in_its_sphere_in_HSE06": {"s": 0.001, "p": 0.006, "d": 0.001}, "isotropic_a_MHz": {"HSE06": -3.44, "DD-PBE0": -3.49, "r²SCAN": -4.3, "PBEsol": -3.73, "PBEsol on the mesh": -5.48}, "axial_b_MHz": {"HSE06": -0.73, "DD-PBE0": -0.75, "r²SCAN": -0.76, "PBEsol": -0.69, "PBEsol on the mesh": -0.62}, "principal_values_in_HSE06_MHz": [-4.9, -2.76, -2.67], "axis_of_b_in_HSE06": "0.64 -0.41 -0.64"}, {"nucleus": "⁷³Ge", "count": 12, "place_Å": "-4.14 1.38 4.14", "from_the_nearest_atom_with_the_most_spin_Å": 4.07, "neighbours": "4 Si at 2.40 to 2.41 Å", "spin_on_each_atom": {"HSE06": 0.033, "DD-PBE0": 0.033, "r²SCAN": 0.033, "PBEsol": 0.031, "PBEsol on the mesh": 0.033}, "spin_in_its_sphere_in_HSE06": {"s": 0.003, "p": 0.018, "d": 0.001}, "isotropic_a_MHz": {"HSE06": -3.28, "DD-PBE0": -2.95, "r²SCAN": -3.47, "PBEsol": -2.63, "PBEsol on the mesh": -3.84}, "axial_b_MHz": {"HSE06": -0.66, "DD-PBE0": -0.64, "r²SCAN": -0.66, "PBEsol": -0.57, "PBEsol on the mesh": -0.59}, "principal_values_in_HSE06_MHz": [-4.59, -2.66, -2.59], "axis_of_b_in_HSE06": "0.59 -0.54 -0.59"}, {"nucleus": "²⁹Si", "count": 12, "place_Å": "2.77 -5.54 2.77", "from_the_nearest_atom_with_the_most_spin_Å": 4.76, "neighbours": "4 Ge at 2.40 to 2.41 Å", "spin_on_each_atom": {"HSE06": -0.001, "DD-PBE0": 0.0, "r²SCAN": -0.001, "PBEsol": 0.002, "PBEsol on the mesh": 0.001}, "spin_in_its_sphere_in_HSE06": {"p": -0.001}, "isotropic_a_MHz": {"HSE06": 1.0, "DD-PBE0": 0.83, "r²SCAN": 0.97, "PBEsol": 0.58, "PBEsol on the mesh": 0.66}, "axial_b_MHz": {"HSE06": -0.1, "DD-PBE0": -0.13, "r²SCAN": -0.13, "PBEsol": -0.16, "PBEsol on the mesh": -0.1}, "principal_values_in_HSE06_MHz": [1.15, 1.05, 0.8], "axis_of_b_in_HSE06": "-0.54 0.65 -0.54"}], "agreement_between_methods": {"about": "Each is against HSE06. The overlap is 1 − Σ|s − s′|/Σ(|s| + |s′|) over all atoms, and is 1 where their spins are the same. The counts and the mean are over the shells above that have a principal value of 5 MHz or more in HSE06, and the mean is of the changes' sizes, in the principal value whose axis lies nearest to that of HSE06's largest.", "DD-PBE0": {"overlap_of_the_atoms'_spins": 0.94, "shells_with_the_same_sign_of_a": "2 of 2", "same_strongest_shell": true, "mean_change_in_the_largest_principal_value_percent": 8}, "r²SCAN": {"overlap_of_the_atoms'_spins": 0.96, "shells_with_the_same_sign_of_a": "2 of 2", "same_strongest_shell": true, "mean_change_in_the_largest_principal_value_percent": 8}, "PBEsol": {"overlap_of_the_atoms'_spins": 0.86, "shells_with_the_same_sign_of_a": "2 of 2", "same_strongest_shell": true, "mean_change_in_the_largest_principal_value_percent": 17}}, "host_crystal": {"space_group": "F-43m", "primitive_cell_Å": ["2.7734 -2.7734 0.0000", "-2.7734 0.0000 -2.7734", "2.7734 2.7734 0.0000"], "supercell_matrix": [[3, 6, 3], [3, 0, 3], [3, 0, -3]], "nearest_image_Å": 16.6}, "run_times": ["a rough start in PBEsol or PBEsol+U, an HSE06 relaxation, and the couplings in HSE06 and then in the three other methods, and in PBEsol on a mesh, in VASP (215 atoms): 3,921 s on 32 vCPUs (Intel Xeon).", "a rough start in PBEsol or PBEsol+U and an HSE06 relaxation of the other state, in VASP (215 atoms): 4,624 s on 32 vCPUs (AMD EPYC)."]}